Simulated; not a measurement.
{"formula": "BiFe2Si2O9", "space_group": "P1", "property": "a calculation that gave no result", "of": {"calculation": "the peeling of one layer"}, "method": {"name": "the peeling of one layer, for the crystal as relaxed in r²SCAN+U+rVV10 (U = 2.5 eV on Fe)", "program": "The DFT code for the ground state"}, "notes": ["The remaining notes are on the crystal's structure and ground state.", "In our tests on oxides, the gap in r²SCAN with a U missed measured ones by 0.5 eV on average, and was about as often too wide as too narrow.", "r²SCAN+U+rVV10 can choose the wrong magnetic order, or give one to a crystal that really has none."], "caution": "Some of these results are doubtful; see the notes after them.", "structure": {"cell": {"a": 5.147, "b": 5.186, "c": 7.639, "alpha": 95.53, "beta": 96.46, "gamma": 119.22}, "sites": [["Bi", "1a", 0, 0, 0], ["Fe", "1a", 0.4322, 0.7516, 0.2823], ["Fe", "1a", 0.7521, 0.4262, 0.2756], ["Si", "1a", 0.2155, 0.5515, 0.6498], ["Si", "1a", 0.5533, 0.2075, 0.6474], ["O", "1a", 0.0682, 0.7021, 0.148], ["O", "1a", 0.1315, 0.5085, 0.4372], ["O", "1a", 0.3927, 0.4009, 0.1324], ["O", "1a", 0.4022, 0.9069, 0.738], ["O", "1a", 0.4178, 0.4111, 0.7224], ["O", "1a", 0.4992, 0.1327, 0.4342], ["O", "1a", 0.6943, 0.0454, 0.1435], ["O", "1a", 0.7244, 0.7502, 0.4186], ["O", "1a", 0.9122, 0.3941, 0.7378]], "relaxed_in": "r²SCAN+U+rVV10 (U = 2.5 eV on Fe)", "starting_structure": "a calculated one from the Alexandria database"}, "ground_state": {"method": "r²SCAN+U+rVV10", "program": "dft", "energy_above_hull_meV_per_atom": 82, "magnetic_order": "ferrimagnetic", "kind_of_order_is_decided_in_this_method": false}, "notes_on_the_results": {"notes": ["Those differ slightly, which adds to the error of any difference between the runs, and can by itself fail a check.", "One of the crystal's layers was to be taken out into vacuum, but the free layer's band gap or moments differ so much from the crystal's that its magnetic electrons may have settled in another state, so the two energies aren't compared.", "The remaining notes are on the crystal's structure and ground state.", "The crystal's relaxation began in space group Cm with 14 atoms in the primitive cell, and didn't keep that symmetry.", "The magnetic order is undecided, since the lowest states are too close to rank with confidence.", "The gap depends on the order: in r²SCAN+U+rVV10 and on the same k-points, another state, with opposed spins and no net moment, has a gap that is 0.15 eV wider.", "Against the structure on which the magnetic orders were first compared, the lowest one's relaxation shifts atoms by up to 0.12 Å."]}, "run_times": {"this_calculation": ["r²SCAN+U+rVV10 single point, 2 runs (28 atoms, spin-polarised): 32 s (60 k-points) and 39 s (15 k-points, cell with vacuum) on 16 vCPUs (AMD EPYC).", "r²SCAN+U+rVV10 single point (28 atoms, 15 k-points, spin-polarised, cell with vacuum): 3.1 min on 16 vCPUs (AMD EPYC).", "Together these used 69 vCPU-minutes."]}}